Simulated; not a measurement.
{"formula": "Sr2MnNbO6", "space_group": "I4/m", "property": "surface energy and work function", "of": {"face": "(1 1 0)", "terminations": ["O, with MnNbO2 at 0.26 Å beneath it as cut", "Sr2O2, with O at 1.74 Å beneath it as cut"]}, "method": {"name": "r²SCAN on a slab", "program": "dft", "known_error": "In our r²SCAN tests on four faces of Fe and Ni, work functions were 0.25 to 1.0 eV too low, and Fe's mean surface energy matched measurement; other magnets' are untested."}, "notes": ["The slab was started in the crystal's magnetic order, and no other was tried at the face.", "The surface stress is rough: in our test on one face of a metal, it went from 0.8 to 1.9 N/m with the mesh and the thickness.", "The moments are sizes, for each element's outermost atoms, however deep those lie. Each is within a sphere whose radius is about 0.4 of its atom's shortest bond, so a change in that bond at the face changes the value by that alone.", "The cut breaks 25.7 Sr–O (2.61 to 2.98 Å), 3.2 Mn–O (2.07 Å) and 3.2 Nb–O (1.97 Å) bonds per nm², for the two new faces together.", "The slab's two sides differ, so its energy and stress are their means, and any pair of numbers is in the order of the terminations.", "The slab's atoms weren't shaken in DFT, so any distortion that orders the orbitals at the face may have been missed. In our tests with a U on six faces whose ions have a choice of orbitals, shaking lowered two surface energies, by 12 and 23%.", "The slab is bare and stoichiometric. A learned potential (PET-OMat) chose its cut and starting positions, from which r²SCAN relaxed it, with its middle held. A reconstruction may have been missed, and no other thickness was tried.", "The remaining notes are on the crystal's structure and ground state.", "Without a U, r²SCAN can turn an insulating oxide or halide with moments into a metal.", "r²SCAN can give a metal moments that are too large, or that the real one lacks, and can choose the wrong order."], "caution": "Some of these results are doubtful; see the notes after them.", "values": {"mean_surface_energy_J_per_m2": 1.12, "work_function_eV": [4.15, 1.77], "mean_tensile_surface_stress_averaged_over_directions_N_per_m": 1.7, "outer_atoms_move_out_from_slab_middle_A": [{"O": -0.12}, {"O": {"least": -0.15, "greatest": 0.03}, "Sr": -0.27}], "moment_within_spheres_of_topmost_atoms_μB": [{"Mn": 3.28}, {"Mn": 3.12}], "their_moment_within_spheres_in_the_crystal_μB": [{"Mn": 3.19}, {"Mn": 3.19}]}, "structure": {"cell": {"a": 5.668, "c": 7.758}, "sites": [["Sr", "4d", 0, 0.5, 0.25], ["Mn", "2a", 0, 0, 0], ["Nb", "2b", 0, 0, 0.5], ["O", "4e", 0, 0, 0.2427], ["O", "8h", 0.2235, 0.2884, 0]], "relaxed_in": "r²SCAN", "starting_structure": "a calculated one from the Materials Project", "slab": {"atoms": 40, "thickness_A": 16.0, "surface_cell": {"a": 5.58, "b": 5.58, "gamma": 88.1}}}, "ground_state": {"method": "r²SCAN", "program": "dft", "energy_above_hull_meV_per_atom": 7, "magnetic_order": "antiferromagnetic"}, "notes_on_the_results": {"notes": ["In r²SCAN+U (U = 1.7 eV on Mn) the crystal has a gap of 0.33 eV. Here it's relaxed and cut without the U, which our slabs keep only for closed shells, or for magnets with a clear gap. The slab's d or f electrons may still have settled in other orbitals than the crystal's, which isn't checked directly.", "The remaining notes are on the crystal's structure and ground state.", "The crystal lies 7 meV per atom above another structure of this formula, one from the Materials Project in space group C2/m."]}, "run_times": {"this_property": ["The learned potential PET-OMat, first guess at the structure, which DFT may not use (20 atoms): 9 s on 4 vCPUs (AMD EPYC).", "The learned potential PET-OMat, screening and relaxations of candidate slabs, 4 runs: from 2.5 min (at most 96 atoms, 1 face) to 7.2 min (at most 166 atoms, 6 faces) on 16 vCPUs, summing to 17 min.", "r²SCAN relaxation in a fixed cell, 4 runs (spin-polarised, cell with vacuum): from 2.5 min (40 atoms, 49 k-points, 9 steps) to 8.6 min (60 atoms, 28 k-points, 15 steps) on 16 vCPUs (AMD EPYC), summing to 20 min.", "r²SCAN single point, 7 runs (spin-polarised): from 46 s (20 atoms, 900 k-points) to 5.2 min (60 atoms, 60 k-points, cell with vacuum) on 16 vCPUs (AMD EPYC), summing to 19 min.", "r²SCAN single point with band energies, 2 runs (spin-polarised, cell with vacuum): 3.6 min (80 atoms, 35 k-points, bands at 14 k-points) and 6.0 min (60 atoms, 60 k-points, bands at 22 k-points) on 16 vCPUs (AMD EPYC).", "Together these used 17 vCPU-hours.", "These runs were for 4 cuts of its faces together."]}}